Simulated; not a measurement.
{"formula": "NiRhB", "space_group": "Fdd2", "property": "orbital make-up of the electronic states", "method": {"name": "r²SCAN, with Löwdin's projections of the states", "program": "our DFT code", "known_error": "In our tests on 61 crystals, our DFT code and VASP agreed within 0.05 eV on a centre and 1 point on a share nine times in ten, but another choice of orbitals often changes a share by 10 to 60% of itself, and typically moves a centre by 0.1 eV, or by 0.3 for an early metal's d and 0.7 for a metal's p."}, "notes": ["Our DFT code projects the states on free atoms' orbitals, made orthogonal by Löwdin's method, and our own script averages over energy, so counts and shares are approximate.", "A shell's centre is the mean energy of the middle 80% of its filled states, over all its element's atoms, and its marks are the means around their 10% and 90% points. Its count includes its share of the bonds, so a formally empty shell has one too.", "Energies are from the Fermi level, and states are counted down to −12 eV, or −17 for B 2p. A shell may have gaps between its marks, so its centre is a mean and needn't be a level. Weight in a distant band can pull a mark far out, and the centre too.", "Densities of states are of both spins, and are converged to about 5%, except beside narrow peaks and in dips. Those at the Fermi level are averaged over about 0.1 eV, so beside a steep edge they take in its tail.", "The rest of the states lies in shells that aren't named, such as most elements' outer s, or in no orbital, as between the atoms. Most metals' empty p shells aren't projected on, so their neighbours' counts and shares take in part of that weight."], "values": {"filled_shells": {"Ni 3d": {"electrons_per_atom": 8.8, "centre_eV": -1.65, "lower_mark_eV": -3.7, "upper_mark_eV": -0.5}, "Rh 4d": {"electrons_per_atom": 8.2, "centre_eV": -3.51, "lower_mark_eV": -6.5, "upper_mark_eV": -0.9}, "B 2p": {"electrons_per_atom": 2.5, "centre_eV": -4.55, "lower_mark_eV": -6.4, "upper_mark_eV": -2.0}}, "states_at_the_fermi_level_per_eV_per_atom": 0.51, "mean_states_per_eV_per_atom_in_ranges_from_the_fermi_level": {"−1.5 to 0 eV": 1.37, "−0.3 to 0 eV": 0.69, "0 to 0.3 eV": 0.52, "0 to 1.5 eV": 0.33}, "shares_at_the_fermi_level_percent": {"Ni 3d": 54, "Rh 4d": 32, "B 2p": 6, "the rest": 9}, "states_at_the_fermi_level_per_eV_per_atom_of_its_element": {"Ni 3d": 0.82, "Rh 4d": 0.49, "B 2p": 0.085}}, "structure": {"cell": {"a": 8.318, "b": 9.635, "c": 6.463}, "sites": [["Ni", "16b", 0.0732, 0.1156, 0], ["Rh", "16b", 0.0322, 0.1336, 0.4336], ["B", "16b", 0.0425, 0.2218, 0.7174]], "relaxed_in": "r²SCAN", "starting_structure": "a calculated one from the Alexandria database"}, "ground_state": {"method": "r²SCAN", "program": "our DFT code", "energy_above_hull_meV_per_atom": 59, "magnetic_order": "none"}, "notes_on_the_results": {"notes": ["Within 1.5 eV of the Fermi level the density of states, per eV and atom and averaged over about 0.1 eV, is highest (1.86) at the lower end of that range. Within 1.5 eV of the Fermi level it is lowest (0.17) at the upper end of that range.", "The remaining notes are on the crystal's structure and ground state.", "Another structure of this formula, one from Alexandria in space group C2/m, lies 17 meV per atom below the crystal."]}, "run_times": {"this_property": ["Our DFT code, r²SCAN single point with density of states (12 atoms, 8×8×8 k-mesh, 15×15×15 k-mesh for the density of states): 73 s on 16 vCPUs (Intel Xeon)."]}}